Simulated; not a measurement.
{"formula": "CdP2", "space_group": "Pna2_1", "property": "refractive index and optical absorption", "method": {"name": "r²SCAN by independent particles, moved to HSE06's gap, without excitons, local fields, phonons or spin–orbit coupling", "program": "dft", "known_error": "In our tests on 54 crystals with direct gaps over 1.2 eV, it missed the refractive index measured below the gap by 3% on average, while Abbe numbers were about a quarter too high, and absorption near the edge was often only half the measured."}, "notes": ["The onsets share the error of HSE06's gap. In our tests on 150 semiconductors to which it gave 1 to 4 eV, HSE06 missed the measured gap by 0.3 eV on average, and was up to about 1 eV too narrow in ionic ones.", "Coordinates of k are in the reciprocal axes of the conventional cell.", "The remaining notes are on the crystal's structure and ground state.", "The gap in r²SCAN is typically 20 to 30% too narrow, by our tests."], "caution": "Some of these results are doubtful; see the notes after them.", "values": {"refractive_index_at_long_wavelengths": 2.89, "electronic_permittivity": 8.34, "refractive_index_at_589_nm": 3.25, "refractive_index_at_589_nm_by_polarisation": {"along a": 3.19, "along b": 3.26, "along c": 3.31}, "birefringence_at_long_wavelengths": 0.079, "birefringence_at_589_nm": 0.115, "abbe_number": null, "onset_of_direct_absorption_at_1_per_μm_eV": 2.48, "onset_above_band_gap_eV": 0.37, "onset_of_direct_absorption_at_10_per_μm_eV": 2.68, "direct_absorption_at_589_nm_per_μm": 0, "efficiency_of_an_ideal_solar_cell_0.5_μm_thick_by_direct_absorption_percent": 10.8}, "measured": ["Measured on CdP2 (tetragonal): electronic permittivity 7.7 (single crystal, along c, 300 K, infrared reflectivity oscillator fit).", "Measured on CdP2 (P43212): refractive index 3.281 (single crystal, at 632.8 nm, along c, 293 K).", "Measured on CdP2 (P43212): refractive index 3.422 (single crystal, at 632.8 nm, in the basal plane, 293 K)."], "structure": {"cell": {"a": 9.932, "b": 5.434, "c": 5.202}, "sites": [["Cd", "4a", 0.1521, 0.101, 0], ["P", "4a", 0.0065, 0.7259, 0.1488], ["P", "4a", 0.1201, 0.441, 0.3456]], "relaxed_in": "r²SCAN", "starting_structure": "a measured one from the Crystallography Open Database"}, "ground_state": {"method": "r²SCAN", "program": "dft", "energy_above_hull_meV_per_atom": 0, "magnetic_order": "none"}, "notes_on_the_results": {"notes": ["Every transition is moved up by 0.51 eV, which makes the least direct gap 2.43 eV, as in HSE06. The band gap in HSE06 is 2.11 eV, and without phonons nothing is absorbed between the two.", "The transition across r²SCAN's least direct gap, at a point near k = (0, 0.13, 0), is weak: its Kane energy 2|p|²/m is 0.09 eV, as a mean over polarisations (0.26 along a, 0.00 along b and 0.00 along c). The first transition at that point whose mean Kane energy is 1 eV or more lies 1.09 eV higher.", "The polarisations' onsets lie close together: their spread, from where one reaches 1 per μm to where all do, is 0.01 eV.", "Up to 9 eV, the mean ε₂, smoothed, has peaks of 12 at 3.8 eV and 13 at 4.9 eV.", "The mean index rises by 0.5398 from 656 to 486 nm, for an Abbe number of 4.2, which doesn't count, since the crystal absorbs at or near those wavelengths.", "Sunlight (AM1.5G) offers 12.3 mA/cm² above the band gap of 2.11 eV, of which a film 500 nm thick on a mirror, with no reflection at its front, absorbs 6.5. With only the radiative loss of a perfect absorber with that gap, a film's efficiency would be 10.8%. That counts only direct absorption. With so indirect a gap a real film also absorbs with a phonon's help, as silicon does, and could be far more efficient."]}, "run_times": {"this_property": ["HSE06 single point with band energies (12 atoms, 54 k-points, bands at 8 k-points): 2.4 min on 16 vCPUs (Intel Xeon).", "r²SCAN single point with independent-particle optics, 2 runs (12 atoms, 64 k-points): 21 s (1 k-point for the optics, 21 empty bands) and 5.1 min (53 empty bands) on 4 vCPUs (Intel Xeon).", "Together these used 59 vCPU-minutes."]}}